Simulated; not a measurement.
{"formula": "CaLaCuGaO5", "space_group": "Cm", "property": "magnetic ground state among collinear orders", "method": {"name": "r²SCAN+U (U = 3 eV on Cu)", "program": "dft", "known_error": "It can choose the wrong order, or give one to a crystal that really has none, and on three antiferromagnets of divalent Cu in our tests, r²SCAN with a U made the strongest coupling 1.3 to 1.9 times the measured one. Its competing phases and elements may have used one too. Put on one zero, their energies agreed within 0.13 meV per atom in nine of ten, but about one magnetic run in fifty ended in another state."}, "notes": ["The moments are spins alone, and a site's is that within a sphere whose radius is about 0.4 of its atom's shortest bond.", "In our tests on ten oxides and oxychlorides of divalent Cu, the gap in r²SCAN with a U missed measured ones by 0.4 eV on average, and was from 1.0 too narrow to 0.4 too wide."], "caution": "Some of these results are doubtful; see the notes after them.", "structure": {"cell": {"a": 7.653, "b": 16, "c": 5.309, "beta": 133.71}, "sites": [["Ca", "4b", 0, 0.1413, 0], ["La", "4b", 0.0457, 0.3537, 0.0386], ["Cu", "4b", 0.0263, 0.2491, 0.5171], ["Ga", "2a", 0.0871, 0, 0.6132], ["Ga", "2a", 0.4597, 0, 0.4795], ["O", "2a", 0.1472, 0, 0.0244], ["O", "2a", 0.4038, 0, 0.7813], ["O", "4b", 0.0996, 0.4003, 0.5481], ["O", "4b", 0.2712, 0.2406, 0.0155], ["O", "4b", 0.2774, 0.241, 0.518], ["O", "4b", 0.459, 0.4002, 0.3977]], "relaxed_in": "r²SCAN+U (U = 3 eV on Cu)", "starting_structure": "a calculated one from the Alexandria database"}, "values": {"magnetic_order": "antiferromagnetic", "kind_of_order_is_decided_in_this_method": true, "net_moment_μB_per_formula_unit": 0.0, "site_moments_μB": {"Cu": [0.6, -0.6]}, "list_of_orders": [{"order": "the ground state's order (spins opposed in all of the Cu–Cu pairs at 3.83 Å, all at 3.85 Å, none at 5.32 Å and all at 7.95 Å)", "energy_meV_per_magnetic_atom": -177}, {"order": "spins opposed in all of the Cu–Cu pairs at 3.83 Å, all at 3.85 Å, none at 5.32 Å and none at 7.95 Å", "energy_meV_per_magnetic_atom": -177}, {"order": "spins opposed in half of the Cu–Cu pairs at 3.83 Å, half at 3.85 Å, all at 5.32 Å and none at 7.95 Å", "energy_meV_per_magnetic_atom": -103}, {"order": "spins opposed in half of the Cu–Cu pairs at 3.83 Å, half at 3.85 Å, all at 5.32 Å and all at 7.95 Å", "energy_meV_per_magnetic_atom": -103}, {"order": "parallel spins", "energy_meV_per_magnetic_atom": 0}]}, "ground_state": {"method": "r²SCAN+U", "program": "dft", "energy_above_hull_meV_per_atom": 40}, "notes_on_the_results": {"notes": ["By their coarse meshes of k-points, the list's energies can be several meV off.", "Spins are opposed in all of the Cu–Cu pairs at 3.83 Å and in none at 5.31 Å. The spins form alternating (110) layers, 2.6 Å apart. The pairs that O bridges at over 140° are Cu–O–Cu at 3.83 Å (171°), all opposed.", "This is the lowest state found from 13 collinear starts. The list's distances and energies, per Cu, are from rougher runs with fewer k-points, on the structure relaxed from parallel spins. With the two compared states relaxed and with the full k-points, this state lies 181 meV per Cu below parallel spins. The list leaves out further states, from −101 up. In the list, the state at 0 is a metal.", "The electrons with a U may settle in several states, and this is the lowest that a search found in this cell."]}}